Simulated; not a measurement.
{"material": "amorphous SiO₂/largely crystalline HfO₂ with an oxide layer of Pa, at 3.6×10¹⁴ cations/cm²", "family": "thinner and thicker dipole layers between amorphous silica and largely crystalline hafnia", "design": {"dopant": "Pa", "codopant": null, "share": 50, "cations": 4}, "added_cations_1e14_per_cm2": {"Pa": 3.63}, "method": "Learned potentials made this structure. NEP89 quenched the two films, and PET-MAD relaxed them, and then, with every mass set to 25 u, melted the middle of the stack at 5000 K, held it at 3200 K for 4.5 ps, cooled it to 1400 K in 9 ps and then to 100 K, and relaxed it. r²SCAN at 500 eV (PAW, Γ point, dipole correction) then relaxed it for up to 12 steps, towards 0.12 eV/Å. Atoms tagged 0 stayed where the potentials put them, and those tagged 2 moved as one body. The undoped stacks' and crystalline oxides' values were calculated beforehand in the DFT code, with the same PAW files. A threshold shift is the vacuum step of a blank, which is the same stack with a layer of HfO₂, less this stack's. The blank's layer has as many cations as this one. What HSE06 adds to the blank is taken from a blank with eight. No cell was tested for whether bonds still join the silica to the hafnia.", "check_against_measurements": "At this dose the method failed its check. With La, Al and Y, mean shifts from the blank were 0.165 V off, where predicting no shift gives 0.166, though the three came out in the measured order. From the stack with no layer, which wasn't the check's zero, they were 0.05 V off. The measured values were interpolated or scaled from other doses, and the other elements and quantities are unchecked at this one. No measured shift was compared for Pa.", "limits": "There is no silicon channel, gate metal or fixed charge, and the layer was put at the interface by hand. The potentials have no explicit long-range electrostatics. PET-MAD's energies favour large dipoles more than r²SCAN's do, so it probably exaggerates differences between layers. The slab's free faces can set its gap. The melt's height is fixed by an assumed volume for each oxide, which the added thickness mostly repeats.", "note": "This is one small glass. Its step scatters from glass to glass by 0.6 to 1.2 V, depending on the layer, so only the mean of many is a prediction. A state's shares are as the DFT code divides it among the atoms, and another division would give other shares.", "zero_of_the_shifts": "The blank only adds HfO₂ to HfO₂, which should shift nothing, yet its vacuum step lies 0.21 ± 0.05 V from that of the stack with no layer, for an unknown cause. So the zero of these shifts is unsure by about that much, and those from the blank were mostly more negative than the measured ones.", "threshold_shift_of_all_cells_V": {"mean": -0.233, "standard_error": 0.067, "cells": 126, "mean_from_the_stack_with_no_layer": -0.027}, "r2SCAN": {"vacuum_step_hafnia_less_silica_eV": -1.502, "slab_gap_eV": 2.611, "highest_filled_state_shares": {"Si": 0.0, "O": 0.94, "Hf": 0.05, "Pa": 0.01}, "lowest_empty_state_shares": {"Si": 0.0, "O": 0.11, "Hf": 0.02, "Pa": 0.88}, "threshold_shift_V": -0.47, "largest_force_left_eV_per_angstrom": 0.093, "dopants": {"Pa": {"effective_coordination_number": 4.96, "oxygen_bond_angstrom": 2.167, "share_of_its_oxygens_on_Si": 0.28, "share_of_its_oxygens_on_Hf": 0.67}}, "Si_O_Si_bridges": 44, "oxygens_on_one_Si": 8, "O_O_bonds": 0}, "structure_from_the_learned_potentials": {"cell_angstrom": [10.5, 10.5, 28.0], "elements": "Si O O O O O Si Si Si O O Si O O O O Si O Si O O Si Si O O O Si O O Si O O Si Si O Si O Si O O Si Si Si O O O O O Si O O O O O O O O O Si O O O Si O Si O Si O O O Si O Hf Hf Hf O O O O O O O O O O O O Hf Hf Hf O O Hf Hf Hf O Hf Hf O Hf Hf O O O O O Hf O O O Hf Hf O Hf O O O Hf O Hf O O O O O O O O Hf O O O O O O Hf Hf Hf O Hf O O O O O O O O O O Pa O Pa O Pa Pa O O", "tags": "11100010111010010101100000010100011110001100100101010010101101101001010122221122211221111112112221212121112211112111221221111222221221212221112211111111111111", "positions_angstrom": [[9.29, 6.631, 10.843], [8.994, 5.459, 9.754], [4.504, 9.781, 9.919], [1.648, 9.165, 5.495], [3.771, 7.743, 5.118], [7.476, 1.032, 5.758], [0.3, 2.384, 12.863], [8.667, 5.42, 8.172], [4.291, 7.325, 13.309], [3.215, 0.555, 15.603], [5.272, 3.784, 11.114], [5.131, 8.196, 5.904], [9.522, 9.415, 11.807], [7.151, 5.95, 8.052], [3.136, 3.356, 7.061], [7.256, 9.598, 9.977], [9.757, 3.975, 6.149], [9.835, 5.867, 12.148], [4.71, 3.02, 7.033], [3.37, 2.142, 10.449], [1.932, 4.103, 9.388], [0.182, 9.459, 6.111], [2.316, 7.725, 5.814], [6.136, 0.165, 7.781], [9.752, 8.157, 5.774], [8.655, 4.036, 7.338], [6.038, 0.501, 6.221], [1.871, 9.319, 10.869], [9.465, 2.635, 5.344], [2.197, 3.241, 10.772], [4.958, 1.707, 6.095], [1.26, 6.576, 5.395], [10.224, 6.617, 5.959], [3.423, 8.82, 10.691], [9.455, 1.526, 12.966], [4.939, 2.515, 10.152], [7.801, 7.227, 17.048], [5.891, 5.716, 7.063], [1.317, 1.88, 8.362], [0.708, 3.971, 6.866], [5.96, 10.423, 9.43], [4.391, 4.329, 12.396], [0.189, 0.71, 8.521], [9.818, 6.382, 7.531], [7.154, 9.894, 12.592], [0.458, 9.828, 7.687], [9.933, 0.17, 5.396], [5.968, 1.288, 10.336], [9.016, 1.282, 6.112], [0.818, 2.602, 11.322], [6.062, 6.858, 5.889], [10.439, 0.158, 9.976], [9.345, 1.273, 7.733], [4.539, 5.926, 7.954], [3.467, 7.476, 9.783], [2.402, 7.455, 7.424], [10.392, 7.704, 10.221], [9.585, 5.311, 5.221], [0.244, 9.233, 10.717], [4.729, 10.336, 18.148], [4.741, 8.423, 7.475], [9.657, 9.073, 17.429], [9.516, 5.019, 13.5], [5.104, 2.772, 8.577], [7.924, 9.112, 11.408], [5.697, 9.625, 5.398], [1.774, 3.389, 7.931], [0.13, 3.831, 13.602], [5.662, 4.224, 6.463], [1.347, 2.033, 16.987], [3.788, 7.325, 8.231], [3.869, 8.42, 12.176], [4.434, 4.575, 22.443], [7.934, 9.827, 22.461], [6.184, 1.91, 21.346], [7.934, 0.795, 21.068], [2.648, 7.41, 19.211], [7.944, 7.48, 11.244], [6.186, 8.533, 22.83], [4.435, 3.322, 20.858], [7.938, 8.576, 20.875], [9.546, 0.806, 15.705], [7.674, 10.318, 18.306], [6.182, 5.722, 22.875], [6.181, 0.476, 22.882], [2.818, 4.151, 11.971], [2.721, 9.1, 17.387], [2.734, 0.692, 17.706], [6.244, 1.158, 17.275], [4.34, 8.482, 18.762], [2.796, 4.746, 14.856], [4.434, 0.794, 21.061], [9.45, 7.529, 15.926], [0.903, 8.47, 18.596], [4.434, 9.829, 22.458], [0.934, 0.796, 21.061], [0.934, 4.576, 22.448], [6.183, 5.924, 17.113], [4.436, 8.574, 20.874], [9.555, 0.662, 17.693], [7.933, 4.574, 22.446], [6.181, 4.767, 18.875], [2.684, 0.479, 22.879], [4.607, 5.916, 12.625], [9.829, 2.049, 19.218], [4.673, 7.48, 17.01], [2.686, 7.165, 21.355], [9.681, 3.283, 22.821], [6.092, 2.184, 19.145], [8.064, 2.068, 17.434], [4.394, 3.569, 18.761], [0.878, 3.523, 18.619], [9.687, 8.535, 22.831], [8.018, 8.419, 18.722], [9.718, 7.49, 19.312], [9.689, 4.566, 18.641], [7.935, 6.05, 21.063], [9.683, 1.913, 21.35], [4.327, 4.86, 17.108], [9.686, 7.166, 21.356], [2.686, 5.723, 22.876], [2.782, 2.049, 19.246], [6.168, 7.578, 19.157], [0.935, 10.458, 18.526], [4.344, 2.264, 17.119], [2.685, 3.283, 22.813], [0.93, 3.323, 20.864], [9.685, 0.478, 22.882], [2.684, 1.912, 21.344], [7.934, 3.323, 20.861], [1.579, 1.778, 13.697], [9.684, 5.723, 22.876], [0.936, 6.048, 21.062], [5.501, 8.138, 14.05], [0.935, 8.573, 20.874], [7.951, 3.626, 18.663], [0.934, 9.83, 22.457], [6.185, 7.165, 21.354], [6.183, 3.281, 22.815], [6.629, 3.916, 14.772], [4.817, 3.458, 13.708], [7.39, 4.339, 16.679], [4.436, 6.048, 21.057], [2.684, 8.535, 22.828], [1.203, 4.426, 16.719], [2.573, 4.638, 18.849], [5.85, 5.677, 15.19], [0.802, 7.207, 16.88], [6.707, 1.892, 15.235], [9.69, 5.98, 14.772], [8.182, 0.31, 14.257], [8.964, 8.871, 14.637], [2.587, 2.809, 15.204], [8.052, 4.326, 13.501], [2.566, 5.947, 16.728], [4.374, 9.171, 15.488], [6.222, 10.019, 15.924], [3.172, 7.489, 14.544]]}, "structure_after_r2SCAN": {"cell_angstrom": [10.5, 10.5, 28.0], "elements": "Si O O O O O Si Si Si O O Si O O O O Si O Si O O Si Si O O O Si O O Si O O Si Si O Si O Si O O Si Si Si O O O O O Si O O O O O O O O O Si O O O Si O Si O Si O O O Si O Hf Hf Hf O O O O O O O O O O O O Hf Hf Hf O O Hf Hf Hf O Hf Hf O Hf Hf O O O O O Hf O O O Hf Hf O Hf O O O Hf O Hf O O O O O O O O Hf O O O O O O Hf Hf Hf O Hf O O O O O O O O O O Pa O Pa O Pa Pa O O", "tags": "11100010111010010101100000010100011110001100100101010010101101101001010122221122211221111112112221212121112211112111221221111222221221212221112211111111111111", "positions_angstrom": [[9.395, 6.665, 10.798], [9.029, 5.477, 9.75], [4.575, 9.778, 9.941], [1.648, 9.165, 5.495], [3.771, 7.743, 5.118], [7.476, 1.032, 5.758], [0.566, 2.471, 12.872], [8.667, 5.42, 8.172], [4.514, 7.367, 13.283], [3.653, 0.696, 15.523], [5.468, 3.812, 11.062], [5.131, 8.196, 5.904], [9.624, 9.429, 11.821], [7.151, 5.95, 8.052], [3.136, 3.356, 7.061], [7.321, 9.581, 9.975], [9.757, 3.975, 6.149], [10.08, 5.949, 12.066], [4.71, 3.02, 7.033], [3.505, 2.175, 10.503], [2.03, 4.124, 9.368], [0.182, 9.459, 6.111], [2.316, 7.725, 5.814], [6.136, 0.165, 7.781], [9.752, 8.157, 5.774], [8.655, 4.036, 7.338], [6.038, 0.501, 6.221], [1.939, 9.35, 10.888], [9.465, 2.635, 5.344], [2.372, 3.322, 10.763], [4.958, 1.707, 6.095], [1.26, 6.576, 5.395], [10.224, 6.617, 5.959], [3.48, 8.822, 10.694], [9.742, 1.582, 12.948], [5.061, 2.529, 10.147], [8.29, 7.316, 16.989], [5.891, 5.716, 7.063], [1.317, 1.88, 8.362], [0.708, 3.971, 6.866], [6.023, 10.414, 9.425], [4.626, 4.389, 12.35], [0.189, 0.71, 8.521], [9.818, 6.382, 7.531], [7.316, 9.957, 12.593], [0.458, 9.828, 7.687], [9.933, 0.17, 5.396], [6.069, 1.288, 10.311], [9.016, 1.282, 6.112], [1.007, 2.685, 11.321], [6.062, 6.858, 5.889], [10.484, 0.186, 9.988], [9.345, 1.273, 7.733], [4.539, 5.926, 7.954], [3.482, 7.484, 9.786], [2.402, 7.455, 7.424], [10.443, 7.767, 10.14], [9.585, 5.311, 5.221], [0.321, 9.26, 10.703], [5.167, 10.493, 18.046], [4.741, 8.423, 7.475], [10.139, 9.204, 17.345], [9.794, 5.117, 13.429], [5.104, 2.772, 8.577], [8.021, 9.126, 11.402], [5.697, 9.625, 5.398], [1.774, 3.389, 7.931], [0.395, 3.931, 13.574], [5.662, 4.224, 6.463], [1.736, 2.116, 16.899], [3.788, 7.325, 8.231], [3.922, 8.398, 12.175], [4.908, 4.744, 22.338], [8.408, 9.996, 22.356], [6.658, 2.08, 21.241], [8.408, 0.964, 20.963], [3.132, 7.557, 19.085], [8.057, 7.493, 11.269], [6.66, 8.702, 22.725], [4.909, 3.491, 20.753], [8.412, 8.746, 20.77], [9.869, 0.854, 15.598], [8.119, 10.431, 18.155], [6.656, 5.891, 22.77], [6.655, 0.645, 22.777], [3.044, 4.248, 11.935], [3.194, 9.245, 17.27], [3.174, 0.832, 17.618], [6.694, 1.284, 17.169], [4.824, 8.635, 18.671], [3.231, 4.873, 14.803], [4.908, 0.964, 20.956], [9.922, 7.624, 15.867], [1.364, 8.606, 18.516], [4.908, 9.998, 22.352], [1.408, 0.965, 20.956], [1.408, 4.745, 22.343], [6.648, 6.055, 16.98], [4.911, 8.743, 20.769], [10.021, 0.8, 17.566], [8.407, 4.744, 22.341], [6.648, 4.929, 18.78], [3.158, 0.648, 22.774], [4.874, 5.971, 12.589], [10.312, 2.186, 19.11], [5.143, 7.637, 16.909], [3.16, 7.334, 21.25], [10.155, 3.452, 22.716], [6.532, 2.337, 19.016], [8.523, 2.184, 17.364], [4.866, 3.727, 18.655], [1.329, 3.641, 18.521], [10.161, 8.704, 22.726], [8.485, 8.555, 18.631], [10.19, 7.624, 19.211], [10.144, 4.695, 18.5], [8.409, 6.219, 20.958], [10.158, 2.082, 21.245], [4.803, 5.018, 17.019], [10.16, 7.335, 21.251], [3.16, 5.892, 22.771], [3.237, 2.21, 19.137], [6.633, 7.744, 19.061], [1.408, 10.581, 18.45], [4.756, 2.436, 16.992], [3.16, 3.452, 22.708], [1.404, 3.492, 20.759], [10.159, 0.647, 22.777], [3.158, 2.081, 21.239], [8.408, 3.492, 20.756], [1.868, 1.914, 13.698], [10.158, 5.892, 22.771], [1.41, 6.217, 20.957], [5.734, 8.259, 13.902], [1.409, 8.742, 20.769], [8.405, 3.764, 18.557], [1.408, 9.999, 22.352], [6.659, 7.334, 21.249], [6.657, 3.45, 22.71], [6.956, 3.999, 14.688], [5.096, 3.504, 13.648], [7.762, 4.402, 16.566], [4.91, 6.217, 20.952], [3.158, 8.704, 22.723], [1.706, 4.504, 16.619], [3.026, 4.806, 18.73], [6.302, 5.814, 15.066], [1.277, 7.31, 16.809], [7.139, 1.983, 15.166], [9.98, 6.08, 14.695], [8.5, 0.326, 14.179], [9.33, 8.935, 14.597], [2.974, 2.95, 15.14], [8.336, 4.414, 13.398], [3.038, 6.078, 16.693], [4.747, 9.298, 15.416], [6.611, 10.118, 15.797], [3.509, 7.519, 14.608]]}, "run_times": ["melt and quench of 2 cells with the learned potential PET-MAD, 64 runs (158 atoms): 2,570 to 5,644 s each on 4 vCPUs (AMD EPYC, Intel Xeon).", "r²SCAN relaxation, 128 runs (158 atoms): 248 to 4,506 s each on 16 vCPUs (AMD EPYC, Intel Xeon).", "HSE06 single point, 4 runs (158 atoms): 393 to 903 s each on 16 vCPUs (AMD EPYC, Intel Xeon)."]}